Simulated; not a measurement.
{"property": "capture of carriers at a defect's level", "host": "α-Al₂O₃", "formula": "Al2O3", "space_group": "R-3c", "defect": "Re on a site of Al", "symbol": "Re_Al", "level": "(+2/+1)", "series": ["Capture at the levels of Re_Al in α-Al₂O₃", "Capture at the (+2/+1) level of Re_Al in α-Al₂O₃, alone and with a neighbouring defect", "Capture at the (+2/+1) level of defects on a site of Al in α-Al₂O₃", "Capture at the (+2/+1) level of Re on a cation's site, in several hosts"], "method": "Every value is calculated by DFT, and not measured, in our plane-wave PAW DFT code. Each is under its method's name: the screened hybrid HSE06; DD-r²SCAN, which is r²SCAN with a share of 1/ε∞ = 0.322 of unscreened exact exchange; the middle-range hybrid HISS; or plain r²SCAN, whose gap is too narrow. The cell has 190 sites, on r²SCAN's lattice, with one mean-value k-point and smooth cutoffs centred on 510 eV (HSE06 and HISS) and 540 eV (DD-r²SCAN and r²SCAN). Each charge's start came from a search of many sites, shapes and spins in r²SCAN and HSE06. HSE06 relaxed those starts. To find two states that a downhill path joins, one charge's structure is then given the other charge and relaxed. Each method relaxed both states at those spins, and followed each along the line through the minima, with closed shells kept unpolarised. Lower electronic states were searched for at both minima's structures, and not at the other points. The points take a looser SCF tolerance than the default, which moved a test's energy by under 0.2 meV. Where the carrier leaves its orbital on the defect, the difference of the two curves is extended as a straight line. Levels have Kumagai and Oba's correction (Phys. Rev. B 89, 195205), and count from that method's own band edges. The ions beyond the cell are added, as a second vibration that a point charge displaces, to the relaxation energies, Huang–Rhys factors, light, barriers and cross-sections. Cross-sections follow Alkauskas, Yan and Van de Walle (Phys. Rev. B 90, 075202), on each method's anharmonic curves. All take HSE06's electron–phonon coupling with the bands within 26 meV of the edge, uncorrected for the cell's charge, and a point charge's Sommerfeld factor at HSE06's harmonic mean mass. That analysis is by our own code. There is no spin–orbit coupling, dispersion term, vibrational entropy or narrowing of the gap by vibrations.", "lab_check": {"result": "This kind missed most of the marks that were set before it was compared with measurements. Only its levels passed. The figures are HSE06's, mostly for Si, Ge and GaN, and no gate oxide or silicon nitride was checked.", "levels": "Passed in HSE06 and DD-r²SCAN, and missed in the other two. 55 of 57 were found, and missed by 0.13 eV on average (10% of the gap), and by up to 0.67. DD-r²SCAN's missed by 0.13, HISS's by 0.18 and r²SCAN's by 0.28. Differences within a host missed by 0.14 eV, which is 90% of their mean size, though those over 0.2 eV had the right sign in 93% of pairs. The only three in oxides (Ga₂O₃ and ZnO) were all about 0.4 eV too shallow (34 to 71% of their depth). HSE06's gaps of GaN and AlN are 8% too narrow, and the other hybrids' 5 to 16% too wide. Oxides' gaps may be further off.", "relaxation_energies": "Missed. 20 were too large by 0.17 eV on average (53% of the measured mean), as an offset and not a factor, and the other hybrids' were larger still. In GaN about 0.07 eV of that comes from how the measured ones are defined. Changes within a host were good to 28%, and those over 0.1 eV had the right sign in 96% of pairs. Ten phonon energies were 37% too low, largely as they leave out the ions beyond the cell.", "light": "Missed. All 16 energies were too low, by 0.45 eV on average (17%; DD-r²SCAN's missed by 12% and HISS's by 11%) and by up to 1.3 in ZnO, though changes over 0.2 eV within a host all had the right sign. Ten widths in GaN were within 11% on average, but their order was unreliable.", "cross_sections": "Missed badly. 30 of 44 got a value. The 16 that release under three times their relaxation energy were off by a median factor of 10, and by up to 10⁵. The other 14 were off by a median factor of about 6,000, and by up to 10¹⁰ or more, nearly all too low, as were all 7 at attractive centres.", "barriers": "Missed. The cross-sections' own had a value for only 11, which missed by 0.02 eV on average, or as much as their size. Of the 16 classical barriers on the curves, 8 were under 0.1 eV, and the rest were 0.12 to 2.3 eV. So a high barrier or a small cross-section here doesn't show that the real capture is slow."}, "known_error": "A random sample, of 69 levels of 25 defects, was repeated in HSE06 in a cell about twice as large, at one k-point. In gaps over 2 eV the levels moved by 0.3% of the gap on average, the relaxation energies by 1.5% of their mean and the barriers by 5% of theirs. In narrower gaps those were 1.3%, 7% and 27%, the last mostly in a few cases. Cross-sections typically moved under twofold, but at worst by over 10⁵ (in Ge). By the later, fuller set of those repeats, about one in nine distances between the minima, and one in seven Huang–Rhys factors, moved by 10% or more. Searching 26 crossings in all coordinates changed their barriers by about 20% of their mean, and lowered 5 by over 0.1 eV. In a small cell, VASP's HSE06 repeated 172 sums of the two relaxation energies to 0.3% of their mean in the wider gaps, and to 0.5% in the narrower. In one more it ended in another electronic state, and was 55% higher. A barrier that rests on an extended curve is rough. Searching 47 defects again, with three times the random moves, found a state that was over 0.1 eV lower at 5 of their 154 stable charges (3%), all in oxides.", "definitions": "Q is the mass-weighted distance along the straight line from the higher charge's minimum (x = 0) to the lower's (x = 1). A charge's relaxation energy is its energy at the other's structure above its own minimum. Its phonon energy is from the cell's curvature along Q about that minimum, and its Huang–Rhys factor counts the phonons in its relaxation. A barrier on the curves is the least classical energy at which the two states meet, with the carrier at its band's edge. Tunnelling or a crossing off the line can make a real activation energy far lower, and a repulsive centre's field adds to it. Marcus's is (released − λ)²/4λ, for the mean relaxation energy λ, where the two are within twofold. A capture is inverted if it releases more than the final charge's relaxation energy. Light's energies are vertical ones, between the level and that band's edge. They're given where they lie in the gap and both charges keep the carrier on the defect, and don't show that it glows. A width is at half height, for a Gaussian. It takes one vibration along the line for all those in the cell, and so is narrower than they would give wherever soft and stiff ones both take part. A cross-section is for direct capture by many phonons alone, into one final structure, and is the coefficient over √(3kT/m), with the density-of-states mass. It leaves out capture through excited or hydrogen-like states, other vibrations, Auger capture and light, so a real one can be far larger. The carrier is taken to be in its band, though many oxides trap holes by themselves. A host's atom between the sites, with an empty site beside it, has sometimes just swung aside by about 1 Å, with its bonds whole. A small v is a vacancy.", "band_gap_eV": {"HSE06": 8.11, "DD-r²SCAN": 10.15, "HISS": 9.45, "r²SCAN": 7.15}, "level_above_valence_band_eV": {"HSE06": 1.97, "DD-r²SCAN": 2.69, "HISS": 2.36, "r²SCAN": 1.36}, "distance_between_the_minima_u½Å": {"HSE06": 1.06, "DD-r²SCAN": 1.09, "HISS": 1.08, "r²SCAN": 0.98}, "longest_move_of_an_atom_Å": {"HSE06": 0.11, "DD-r²SCAN": 0.12, "HISS": 0.11, "r²SCAN": 0.09}, "part_of_each_relaxation_energy_from_ions_beyond_the_cell_eV": 0.39, "states": [{"charge": 2, "net_spin_μB": 2, "structure_in_HSE06": "One Re lies on a 6-fold site of Al, with 6 O at 1.87 to 1.99 Å.", "relaxation_energy_eV": {"HSE06": 1.09, "DD-r²SCAN": 1.16, "HISS": 1.18, "r²SCAN": 1.02}, "phonon_energy_meV": {"HSE06": 75, "DD-r²SCAN": 77, "HISS": 78, "r²SCAN": 75}, "Huang_Rhys_factor": {"HSE06": 13.0, "DD-r²SCAN": 14.0, "HISS": 14.0, "r²SCAN": 12.0}}, {"charge": 1, "net_spin_μB": 3, "structure_in_HSE06": "One Re lies on a 6-fold site of Al, with 6 O at 1.97 to 2.01 Å.", "relaxation_energy_eV": {"HSE06": 1.19, "DD-r²SCAN": 1.28, "HISS": 1.29, "r²SCAN": 1.07}, "phonon_energy_meV": {"HSE06": 77, "DD-r²SCAN": 79, "HISS": 79, "r²SCAN": 76}, "Huang_Rhys_factor": {"HSE06": 14.0, "DD-r²SCAN": 15.0, "HISS": 15.0, "r²SCAN": 12.0}}], "electron_capture": {"reaction": "Re_Al(+2) + e⁻ → Re_Al(+1)", "centre": "attractive", "energy_released_eV": {"HSE06": 6.14, "DD-r²SCAN": 7.46, "HISS": 7.08, "r²SCAN": 5.79}, "barrier_on_the_curves_eV": {"HSE06": "over 2.5", "DD-r²SCAN": "over 2.5", "HISS": "over 2.5", "r²SCAN": "over 2.5"}, "Marcus's_barrier_eV": {"HSE06": "over 2.5", "DD-r²SCAN": "over 2.5", "HISS": "over 2.5", "r²SCAN": "over 2.5"}, "emitted_light_eV": {"HSE06": 4.95, "DD-r²SCAN": 6.17, "HISS": 5.79, "r²SCAN": 4.73}, "its_width_at_0_K_eV": {"HSE06": 0.77, "DD-r²SCAN": 0.81, "HISS": 0.81, "r²SCAN": 0.73}, "absorbed_light_that_frees_the_carrier_eV": {"HSE06": 7.23, "DD-r²SCAN": 8.62, "HISS": 8.26, "r²SCAN": 6.81}, "doubts_on_the_cross_section": "In HSE06 the capture releases over three times its relaxation energy, where one vibration gives far too little, and other routes usually take over. An attractive centre often captures much faster through its hydrogen-like states.", "direct_multiphonon_cross_section_at_300_K_cm²": {"HSE06": "under 1e-24", "DD-r²SCAN": "under 1e-24", "HISS": "under 1e-24", "r²SCAN": "under 1e-24"}, "in_HSE06": {"coupling_eV_per_u½Å": 0.01, "coupling_taken_at": "Re_Al(+1)", "Sommerfeld_factor_at_300_K": 20.0}}, "hole_capture": {"reaction": "Re_Al(+1) + h⁺ → Re_Al(+2)", "centre": "repulsive", "energy_released_eV": {"HSE06": 1.97, "DD-r²SCAN": 2.69, "HISS": 2.36, "r²SCAN": 1.36}, "barrier_on_the_curves_eV": {"r²SCAN": 0.03}, "Marcus's_barrier_eV": {"HSE06": 0.15, "DD-r²SCAN": 0.44, "HISS": 0.26, "r²SCAN": 0.02}, "emitted_light_eV": {"HSE06": 0.88, "DD-r²SCAN": 1.53, "HISS": 1.19, "r²SCAN": 0.34}, "its_width_at_0_K_eV": {"HSE06": 0.7, "DD-r²SCAN": 0.72, "HISS": 0.72}, "absorbed_light_that_frees_the_carrier_eV": {"HSE06": 3.17, "DD-r²SCAN": 3.97, "HISS": 3.65, "r²SCAN": 2.42}, "doubts_on_the_cross_section": "With the coupling at Re_Al(+1) instead, HSE06 gives 1.1e-24 cm².", "direct_multiphonon_cross_section_at_300_K_cm²": {"HSE06": 2.1e-20, "DD-r²SCAN": 1.2e-22, "HISS": 2.6e-21, "r²SCAN": 2.6e-19}, "its_range_among_the_hybrids_in_decades": 2.2, "in_HSE06": {"coupling_eV_per_u½Å": 0.011, "coupling_taken_at": "Re_Al(+2)", "Sommerfeld_factor_at_300_K": 0.0013, "coefficient_at_300_K_cm³_per_s": 1.7e-13, "cross_section_cm²": {"150 K": 2.4e-21, "450 K": 6.9e-20}, "its_activation_energy_near_300_K_eV": 0.08}}, "agreement_between_methods": {"the_level_lies": {"in the gap's lower half": "HSE06, DD-r²SCAN, HISS and r²SCAN"}, "the_lower_barrier_on_the_curves_is": {"the hole's": "HSE06, DD-r²SCAN, HISS and r²SCAN"}, "the_electron's_capture_is": {"inverted": "HSE06, DD-r²SCAN, HISS and r²SCAN"}, "the_hole's_capture_is": {"inverted": "HSE06, DD-r²SCAN, HISS and r²SCAN"}, "range_of_λ_among_the_hybrids_as_percent_of_its_mean": 7}, "atoms_in_HSE06": {"orbital_that_takes_the_carrier": "By Löwdin's projections at x = 0.5 and one k-point, which can make like atoms differ, it has 66% on Re1 (mostly d), 8% on O1 (mostly p) and 6% on O2 (mostly p), and 0% on the half of the atoms that is furthest from the defect.", "bonds_and_near_distances_that_change_most_Å_from_+2_to_+1": ["O1–Al4 2.073 → 1.950", "O1–Al2 2.116 → 2.015", "O1–Re1 1.873 → 1.973", "Al3–O2 2.105 → 2.015", "O2–Re1 1.889 → 1.973", "O2–Al5 2.027 → 1.950"], "columns": "atom | place at x = 0, in Å from the defect's middle | move to x = 1, in Å | moments at x = 0 and 1, in μB | Bader charges likewise", "nearest_atoms": ["Re1 | 0.00 0.00 0.00 | -0.01 0.01 0.01 | 1.45 2.25 | 2.67 2.31", "O1 | 1.65 -0.04 0.90 | 0.09 -0.06 0.02 | 0.07 0.11 | -1.40 -1.54", "O2 | -0.91 -1.38 0.92 | -0.07 -0.07 0.00 | 0.08 0.11 | -1.43 -1.54", "O3 | -0.78 1.53 0.92 | -0.01 0.04 0.00 | 0.12 0.11 | -1.49 -1.54", "O4 | 0.69 1.30 -1.29 | 0.02 0.03 -0.03 | 0.03 0.07 | -1.50 -1.56", "O5 | -1.49 -0.02 -1.30 | -0.03 -0.01 -0.02 | 0.04 0.07 | -1.52 -1.56", "O6 | 0.77 -1.28 -1.32 | 0.00 -0.01 0.00 | 0.07 0.07 | -1.52 -1.56", "Al1 | -0.01 -0.01 -2.78 | 0.00 0.02 0.06 | 0.01 0.02 | 2.58 2.58", "Al2 | 2.46 -1.44 -0.46 | -0.02 0.03 0.03 | 0.01 0.02 | 2.59 2.59", "Al3 | -2.50 -1.42 -0.46 | 0.04 0.00 0.02 | 0.01 0.02 | 2.59 2.59", "Al4 | 2.41 -1.40 2.26 | -0.02 0.02 -0.02 | 0.00 0.01 | 2.59 2.59", "Al5 | -2.43 -1.37 2.25 | 0.02 -0.01 -0.02 | 0.01 0.01 | 2.59 2.59"]}, "curves_in_HSE06": {"columns": "x | Q in u½Å | the cell's energy in eV above its own minimum, of Re_Al(+2) | of Re_Al(+1). Brackets mark a point that the curve leaves out, as one charge's electrons are changing their state there or before it, and a dash one that wasn't obtained.", "points": ["-1.78 | -1.88 | 2.611 | 6.436", "-1.32 | -1.40 | 1.409 | 4.441", "-0.88 | -0.93 | 0.609 | 2.877", "-0.44 | -0.46 | 0.148 | 1.669", "0.00 | 0.00 | 0.000 | 0.799", "0.25 | 0.26 | 0.046 | 0.448", "0.50 | 0.53 | 0.180 | 0.198", "0.75 | 0.79 | 0.397 | 0.049", "1.00 | 1.06 | 0.696 | 0.000", "1.42 | 1.50 | 1.378 | 0.139", "1.87 | 1.98 | 2.370 | 0.599", "2.34 | 2.47 | (3.640) | 1.401", "2.82 | 2.98 | – | 2.602"]}, "host_crystal": {"primitive_cell_Å": ["-4.7596 0.0000 0.0000", "2.3798 -4.1219 0.0000", "-2.3798 1.3740 4.3321"], "supercell_matrix": [[-2, -3, -1], [0, 2, -1], [3, 0, -1]], "nearest_image_Å": 12.7, "means_over_directions_in_r²SCAN": {"optical_permittivity": 3.1, "static_permittivity": 10.1, "mean_longitudinal_optical_phonon_meV": 108}, "masses_of_one_band_and_valley_in_HSE06": {"electron": {"density_of_states": 0.38, "harmonic_mean": 0.38}, "hole": {"density_of_states": 2.1, "harmonic_mean": 0.9}}}, "run_times": ["HSE06 relaxation and search for lower electronic states in our DFT code, 3 runs (190 atoms): 19 to 56 s each on one H100.", "HSE06 in our DFT code: both charges' relaxations, the points of both curves, and the searches for lower electronic states (190 atoms): 215 s on one H100.", "HSE06 relaxation of the perfect supercell, and band edges in the primitive cell, in our DFT code (190 atoms): 22 s on one H200.", "HSE06 electron–phonon couplings with the band edges in our DFT code (190 atoms): 143 s on one H100.", "DD-r²SCAN in our DFT code: both charges' relaxations, the points of both curves, and the searches for lower electronic states (190 atoms): 312 s on one H100.", "DD-r²SCAN relaxation of the perfect supercell, and band edges in the primitive cell, in our DFT code (190 atoms): 14 s on one H200.", "HISS in our DFT code: both charges' relaxations, the points of both curves, and the searches for lower electronic states (190 atoms): 292 s on one H100.", "HISS relaxation of the perfect supercell, and band edges in the primitive cell, in our DFT code (190 atoms): 28 s on one H200.", "r²SCAN in our DFT code: both charges' relaxations, the points of both curves, and the searches for lower electronic states (190 atoms): 762 s on 32 vCPUs (AMD EPYC 9755).", "r²SCAN relaxation of the perfect supercell, and band edges in the primitive cell, in our DFT code (190 atoms): 12 s on 32 vCPUs (AMD EPYC)."]}